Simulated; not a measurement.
{"formula": "Hf2Ni6Al", "space_group": "P-3m1", "property": "electric field gradients and quadrupole couplings", "method": {"name": "r²SCAN", "program": "our DFT code", "known_error": "In our tests on 74 crystals, 83 quadrupole couplings of various elements lay typically 10% from the measured ones, and within 25% four times in five, though small ones can be far off."}, "notes": ["The gradients are for atoms at rest. Vzz is the tensor's principal value of largest size. A coupling is the size of eQVzz/h, for the isotope's tabulated quadrupole moment Q (Stone, IAEA, INDC(NDS)-0833, 2021).", "Spin–orbit coupling is left out, which can move the gradients at and beside Hf. In our tests it moved some heavy elements' by next to nothing, and Bi's in Bi₂Se₃ by over half.", "The gradient at Ni is less sure than the known error says. In our repeats of gradients over 0.3 × 10²¹ V/m² that passed our other checks, our DFT code's and VASP's sizes differed by over a quarter at 17 of 48 sites of Ni and 12 of 44 of Ir, against 4% of all others."], "caution": "Some of these results are doubtful; see the notes after them.", "structure": {"cell": {"a": 5.023, "c": 5.386}, "sites": [["Hf", "2d", "1/3", "2/3", 0.1596], ["Ni", "6i", 0.1754, 0.8246, 0.6724], ["Al", "1a", 0, 0, 0]], "relaxed_in": "r²SCAN", "starting_structure": "a calculated one from the Alexandria database"}, "values": {"sites": {"Hf": {"Vzz_1e21_V_per_m2": 5.2, "asymmetry": 0.0, "isotope": "177Hf", "quadrupole_coupling_size_MHz": 423, "highest_NQR_line_MHz": 90.7}, "Ni": {"Vzz_1e21_V_per_m2": -2.27, "asymmetry": 0.53, "isotope": "61Ni", "quadrupole_coupling_size_MHz": 8.89, "highest_NQR_line_MHz": 4.65}, "Al": {"Vzz_1e21_V_per_m2": -2.06, "asymmetry": 0.0, "Vzz_axis": "along c", "isotope": "27Al", "quadrupole_coupling_size_MHz": 7.29, "highest_NQR_line_MHz": 2.19}}}, "ground_state": {"method": "r²SCAN", "program": "our DFT code", "energy_above_hull_meV_per_atom": 94, "magnetic_order": "none"}, "notes_on_the_results": {"notes": ["By Löwdin's projections, Al's p orbital along the axis of Vzz holds 0.92 electrons, and the two across it 0.89 each on average. These counts move charge from anions to cations, so they compare only between sites with like neighbours, and to about 0.03 electron. In our tests an imbalance of under 0.2 electron followed the gradient poorly.", "At Hf and Ni, a coarser mesh of k-points may change the gradient by up to a quarter, or by 0.04 × 10²¹ V/m² where it is small."]}, "run_times": {"this_property": ["Our DFT code, r²SCAN single point with electric field gradients, 2 runs (9 atoms): 20 s (1,764 k-points) and 33 s (3,840 k-points) on 16 vCPUs (Intel Xeon).", "Our DFT code, r²SCAN single point (9 atoms, 900 k-points): 20 s on 4 vCPUs (AMD EPYC).", "Together these used 15 vCPU-minutes."]}}